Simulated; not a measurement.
{"formula": "BiCu2F8", "space_group": "I422", "property": "phonon spectrum", "method": {"name": "harmonic phonons by finite displacements in r²SCAN", "program": "Our DFT code for the forces and phonopy 4.13 for the dynamical matrices, with our own scripts for the force constants, their interpolation and the sums", "known_error": "In our tests of r²SCAN, 11 of 136 crystals with a measured structure had an imaginary mode, and in 7 crystals whose lowest mode was at 20i to 73i cm⁻¹, VASP's lay within 9 cm⁻¹ of it. Those tests had phonopy's usual interpolation, and not this one, which hasn't been tested against measurement. It's least sure for the softest sound waves, which it can make too stiff or too soft, above all in layers, chains or molecules."}, "notes": ["The force constants are from frozen waves at 4 distinct wavevectors, on a superlattice that is at least 10 Å across.", "The electrons are smeared by 0.15 eV, which weakens any anomaly that comes from the Fermi surface.", "The zone's boundary is listed only where a wave doubles the cell.", "The k-points can move a metal's low modes far: in our tests a denser mesh raised one by half in one metal, and made a large imaginary one real in another.", "The spectrum is that of this magnetic state, and weak moments that the real metal lacks could hide an instability.", "A negative frequency is an imaginary one.", "Wavevectors q are in the reciprocal axes of the conventional cell.", "The vibrations are calculated without spin–orbit coupling, which can shift them with such heavy atoms.", "The remaining notes are on the crystal's structure and ground state.", "Without a U, r²SCAN can turn an insulating oxide or halide with moments into a metal.", "r²SCAN can give a metal moments that are too large, or that the real one lacks, and can choose the wrong order."], "caution": "Some of these results are doubtful; see the notes after them.", "values": {"has_imaginary_modes": true, "most_imaginary_frequency_cm-1": -152, "most_imaginary_at": "q = (1/2, 1/2, 0)", "highest_frequency_cm-1": 583, "optical_frequencies_at_gamma_cm-1": [43, 53, 53, 121, 121, 131, 139, 139, 145, 200, 200, 205, 209, 249, 261, 269, 270, 271, 271, 283, 298, 298, 344, 407, 407, 461, 528, 541, 549, 549], "frequencies_at_zone_boundary_cm-1": {"q = (1/2, 1/2, 0)": [-152, 20, 47, 58, 71, 78, 97, 110, 114, 117, 133, 151, 195, 205, 207, 214, 237, 246, 253, 265, 267, 273, 276, 310, 312, 316, 335, 404, 442, 536, 538, 545, 572], "q = (0, 0, 1)": [-130, -31, -31, 52, 78, 84, 84, 115, 115, 130, 136, 136, 169, 198, 198, 203, 221, 250, 258, 258, 267, 273, 296, 298, 298, 308, 315, 423, 423, 539, 539, 553, 583], "q = (1/2, 0, 1/2)": [-91, 30, 43, 52, 63, 101, 103, 107, 121, 124, 130, 144, 161, 187, 210, 215, 238, 241, 250, 258, 267, 279, 292, 293, 295, 352, 353, 418, 422, 537, 545, 552, 561]}, "dispersion_cm-1": {"(ζ, 0, 0)": {"ζ = 0": [0, 0, 0, 43, 53, 53, 121, 121, 131, 139, 139, 145, 200, 200, 205, 209, 249, 261, 269, 270, 271, 271, 283, 298, 298, 344, 407, 407, 461, 528, 541, 549, 549], "ζ = 1/2*": [-9, 31, 51, 65, 67, 83, 98, 104, 110, 123, 133, 157, 158, 191, 196, 223, 234, 238, 254, 255, 273, 276, 287, 288, 306, 330, 366, 420, 426, 529, 542, 553, 567], "ζ = 1": [-130, -31, -31, 52, 78, 84, 84, 115, 115, 130, 136, 136, 169, 198, 198, 203, 221, 250, 258, 258, 267, 273, 296, 298, 298, 308, 315, 423, 423, 539, 539, 553, 583]}, "(ζ, ζ, 0)": {"ζ = 0": [0, 0, 0, 43, 53, 53, 121, 121, 131, 139, 139, 145, 200, 200, 205, 209, 249, 261, 269, 270, 271, 271, 283, 298, 298, 344, 407, 407, 461, 528, 541, 549, 549], "ζ = 1/4*": [9, 34, 39, 51, 66, 86, 96, 106, 118, 124, 146, 158, 182, 189, 211, 218, 229, 251, 257, 263, 271, 276, 276, 304, 306, 332, 382, 407, 434, 529, 539, 549, 564], "ζ = 1/2": [-152, 20, 47, 58, 71, 78, 97, 110, 114, 117, 133, 151, 195, 205, 207, 214, 237, 246, 253, 265, 267, 273, 276, 310, 312, 316, 335, 404, 442, 536, 538, 545, 572]}, "(0, 0, ζ)": {"ζ = 0": [0, 0, 0, 43, 53, 53, 121, 121, 131, 139, 139, 145, 200, 200, 205, 209, 249, 261, 269, 270, 271, 271, 283, 298, 298, 344, 407, 407, 461, 528, 541, 549, 549], "ζ = 1/2*": [-18, -18, 38, 52, 66, 81, 90, 116, 117, 120, 137, 138, 197, 203, 205, 207, 218, 253, 261, 262, 276, 285, 287, 289, 304, 327, 369, 413, 417, 538, 547, 549, 567], "ζ = 1": [-130, -31, -31, 52, 78, 84, 84, 115, 115, 130, 136, 136, 169, 198, 198, 203, 221, 250, 258, 258, 267, 273, 296, 298, 298, 308, 315, 423, 423, 539, 539, 553, 583]}}, "density_of_states": {"bin_width_cm-1": 40, "percent_of_modes": [4, 9, 12, 9, 6, 9, 15, 9, 5, 1, 6, 0, 0, 9, 3], "percent_imaginary": 3.2}, "mean_frequency_cm-1": null, "zero_point_energy_meV_per_atom": null, "vibrational_entropy_J_per_K_mol_atoms": null, "isochoric_heat_capacity_J_per_K_mol_atoms": null}, "structure": {"cell": {"a": 5.418, "c": 10.357}, "sites": [["Bi", "2a", 0, 0, 0], ["Cu", "4d", 0, 0.5, 0.25], ["F", "16k", 0.158, 0.3163, 0.8724]], "relaxed_in": "r²SCAN", "starting_structure": "a calculated one from the Alexandria database"}, "ground_state": {"method": "r²SCAN", "program": "our DFT code", "energy_above_hull_meV_per_atom": 77, "magnetic_order": "ferromagnetic"}, "notes_on_the_results": {"notes": ["For the interpolation, each force constant is shared among its pair's periodic images, with weights that fall as the seventh power of their distance, and the shares are then adjusted to meet Born and Huang's conditions of rotational invariance and zero stress. That leaves the modes at the superlattice's own wavevectors as they were calculated.", "The imaginary modes weren't calculated again with more k-points, although too few can make one where the bands are steep.", "There are imaginary modes at 3 of the 4 wavevectors that were calculated. The lowest calculated mode is 152i cm⁻¹ at q = (1/2, 1/2, 0). It has 61% of its kinetic energy on F and 39% on Bi, and moves the atoms mostly perpendicular to c. F moves furthest. So in r²SCAN the crystal would distort at 0 K, but that functional can invent such a mode in a magnetic metal. In our test it gave a stable ferromagnet (hcp Co) a mode of about 250i cm⁻¹ in two codes, where PBEsol has a real one at 266 cm⁻¹.", "The sums over the modes don't count as values, since they need every mode to be real. With every imaginary mode, which is 3.2% of all, taken as a real one of the same size, the sums over the zone give a mean frequency of 242 cm⁻¹, a zero-point energy of 45.0 meV per atom, and at 298 K an entropy of 29.7 and a heat capacity of 21.7 J/(K·mol of atoms). The lowest gap in the spectrum runs from 461 to 528 cm⁻¹.", "It's calculated as a metal, without LO–TO splitting, so if the real crystal has a gap, the top of each band of modes may be too low.", "The forces are those of its calculated ferromagnetic order at 0 K.", "The dispersion's lines are in the reciprocal axes of the conventional cell, and run from Γ up to the wave that doubles the primitive cell. A point with * is interpolated, which is least sure for the lowest branches, and can make a real mode imaginary, or an imaginary one real.", "The remaining notes are on the crystal's structure and ground state.", "The ground state's Fermi level lies about 0.4 eV below a gap of about 0.7 eV, with 1 hole between them for every 11 atoms."]}, "run_times": {"this_property": ["Our DFT code, r²SCAN single point (11 atoms, 8×8×8 k-mesh, spin-polarised): 52 s on 4 vCPUs (AMD EPYC).", "Our DFT code, r²SCAN single point, 41 runs (spin-polarised): from 31 s (11 atoms, 8×8×8 k-mesh) to 1.8 min (22 atoms, 256 k-points) on 16 vCPUs (AMD EPYC), summing to 52 min.", "phonopy, phonon spectrum and thermal properties from given force constants (11 atoms): 2 s on 4 vCPUs (AMD EPYC).", "phonopy, phonon spectrum and thermal properties from given force constants (11 atoms): 3 s on 1 vCPU (Intel Xeon).", "phonopy, phonon density of states from given force constants (11 atoms): 1 s on 1 vCPU (Intel Xeon).", "phonopy, phonon dispersion from given force constants (11 atoms): 1 s on 1 vCPU (Intel Xeon).", "Together these used 14 vCPU-hours."]}}